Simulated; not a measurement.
{"formula": "La4Bi3", "space_group": "I-43d", "property": "vacancy", "of": {"defect": "La vacancy", "charge": 0}, "method": {"name": "r²SCAN+rVV10 supercell, relaxed in a fixed cell", "program": "dft", "known_error": "In 25 pure metals the vacancy's energy was 0.3 eV from the measured one on average and up to 1.1 eV off; no alloy or metallic compound was checked, and of magnetic compounds only two oxides, whose O vacancies were 0.3 and 0.9 eV too high."}, "notes": ["It is in a ferromagnetic supercell of 56 atoms that repeats every 13.9 Å.", "In the compound the chemical potential of La is at most its element's, and wherever it is lower, the vacancy costs less by as much.", "The values leave out spin–orbit coupling."], "caution": "The crystal's structure or ground state is in some doubt; see the notes after the results.", "structure": {"cell": {"a": 9.86}, "sites": [["La", "16c", 0.0707, 0.0707, 0.0707], ["Bi", "12a", 0.375, 0, 0.25]], "relaxed_in": "r²SCAN+rVV10", "starting_structure": "a calculated one from the Materials Project"}, "values": {"formation_energy_with_its_atom_put_in_its_element_eV": 1.67, "the_same_with_no_atom_moved_eV": 2.03, "element_as": "double hcp La (space group P6_3/mmc)", "change_of_net_moment_muB": -1.7}, "ground_state": {"method": "r²SCAN+rVV10", "program": "dft", "energy_above_hull_meV_per_atom": 16, "magnetic_order": "ferromagnetic"}, "notes_on_the_results": {"notes": ["Relaxing moves the nearest atoms: 6 Bi by between 0.03 Å inwards and 0.12 Å outwards; 3 La by 0.29 Å inwards.", "A learned potential (PET-OMat) gave DFT its first guess, and found no other low minimum by pushing the atoms around this vacancy.", "The remaining notes are on the crystal's structure and ground state.", "DFT often gives a metal weak moments that the real one lacks, so this one's may not be real."]}, "run_times": {"this_property": ["The learned potential PET-OMat, relaxations of a supercell with a vacancy (55 atoms, 1 defect position): 27 s on 16 vCPUs (Intel Xeon).", "r²SCAN+rVV10 relaxation in a fixed cell, 2 runs (2×2×2 k-mesh, spin-polarised): 1.8 min (56 atoms, 4 steps) and 2.3 min (55 atoms, 5 steps) on 16 vCPUs (Intel Xeon).", "r²SCAN+rVV10 single point, 3 runs (spin-polarised): from 56 s (14 atoms, 500 k-points) to 21 min (55 atoms, 5×5×5 k-mesh) on 16 vCPUs (Intel Xeon), summing to 23 min.", "r²SCAN+rVV10 single point (14 atoms, 32 k-points, spin-polarised): 82 s on 4 vCPUs (Intel Xeon).", "Together these used 7.5 vCPU-hours.", "Its runs, timed or not, include those on the perfect crystal, but not any shared ones behind its element's energy."]}}